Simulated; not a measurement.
{"formula": "HfTiO4", "space_group": "P2/c", "property": "effective masses", "method": {"name": "r²SCAN without spin–orbit coupling or phonons, as the bare bands' conductivity masses, averaged over each edge's carriers at 300 K", "program": "The DFT code and BoltzTraP2 26.3.1", "known_error": "We have no test on bands as narrow as its electrons', whose masses depend strongly on the functional, and whose real carriers often hop as small polarons, while in our tests the holes' masses of nine semiconductors were 13% off HSE06's."}, "notes": ["A carrier's mass is the harmonic mean over directions.", "The distance to the next band is the least at one k-point, among the states within 0.1 eV of the edge.", "Coordinates of k are in the reciprocal axes of the conventional cell.", "The remaining notes are on the crystal's structure and ground state.", "In a wide-gap oxide of Ti, V, Nb, Ta, Mo or W, the gap in r²SCAN is typically 0 to 15% below the measured edge of absorption, by our tests."], "structure": {"cell": {"a": 4.884, "b": 5.162, "c": 5.021, "beta": 97.01}, "sites": [["Hf", "2e", 0, 0.2369, 0.25], ["Ti", "2f", 0.5, 0.697, 0.25], ["O", "4g", 0.2377, 0.0763, 0.5902], ["O", "4g", 0.2544, 0.4356, 0.9942]], "relaxed_in": "r²SCAN", "starting_structure": "a calculated one from the Alexandria database"}, "values": {"electron_mass_mₑ": 3.2, "electron_masses_by_direction_mₑ": {"at 34° from a": 1.9, "at 34° from the normal to the ab plane": 4.1, "along b": 6.0}, "electron_density_of_states_mass_mₑ": 5.5, "effective_density_of_conduction_states_at_300_K_per_cm3": 3.3e+20, "conduction_bottom_at": "near k = (0.39, 0.5, 0.36)", "distance_to_the_next_conduction_band_eV": 0.0, "hole_mass_mₑ": 2.3, "hole_masses_by_direction_mₑ": {"along b": 1.8, "at 38° from c": 2.0, "at 38° from the normal to the bc plane": 4.5}, "hole_density_of_states_mass_mₑ": 3.5, "effective_density_of_valence_states_at_300_K_per_cm3": 1.6e+20, "valence_top_at": "Γ", "distance_to_the_next_valence_band_eV": 0.0}, "ground_state": {"method": "r²SCAN", "program": "dft", "energy_above_hull_meV_per_atom": 17, "magnetic_order": "none"}, "run_times": {"this_property": ["r²SCAN single point with band energies, 5 runs (12 atoms, 90 k-points): from 4 s (bands at 130 k-points) to 7 s (bands at 320 k-points) on 16 vCPUs (AMD EPYC), summing to 31 s.", "r²SCAN single point with band energies (12 atoms, 90 k-points, bands at 1 k-point): 6 s on 4 vCPUs (AMD EPYC).", "BoltzTraP2, band interpolation and Boltzmann transport (12 atoms, 8 bands, 645 irreducible k-points): 12 s on 4 vCPUs (AMD EPYC).", "Together these used 9.5 vCPU-minutes."]}}